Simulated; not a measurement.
{"formula": "Sr6TiO8", "space_group": "Fm-3m", "property": "dielectric response", "method": {"name": "r²SCAN perturbation theory, at 0 K", "program": "dft", "known_error": "In our tests against measurements, in r²SCAN, electronic permittivities under 5, in transition metals' compounds, were typically 10% off (4 crystals), and static ones from 20 to 40 were 16% off (20, mostly measured at room temperature)."}, "notes": ["The indices and the reflectance, at normal incidence, hold well below the gap and above the vibrations, and the polarisability is by Clausius and Mossotti's relation.", "Tensors have x along a and y in the plane of a and b, and a Born tensor is that of the atom at its site's listed position, with a row for each direction of the field. An element's sites are numbered in the structure's order.", "The listed frequencies are harmonic, at Γ and transverse, with each degenerate set given once. Stability away from Γ wasn't calculated.", "The remaining notes are on the crystal's structure and ground state.", "In a wide-gap oxide of Ti, V, Nb, Ta, Mo or W, the gap in r²SCAN is typically 0 to 15% below the measured edge of absorption, by our tests."], "values": {"static_permittivity": 20.7, "electronic_permittivity": 3.58, "ionic_permittivity": 17.2, "refractive_index": 1.89, "principal_refractive_indices": [1.892, 1.892, 1.892], "birefringence": 0.0, "reflectance_below_the_gap": 0.095, "electronic_polarisability_Å3_per_formula_unit": 27.8, "static_permittivity_tensor": [[20.7, 0, 0], [0, 20.7, 0], [0, 0, 20.7]], "electronic_permittivity_tensor": [[3.58, 0, 0], [0, 3.58, 0], [0, 0, 3.58]], "born_charges_e": [{"site": "Sr", "mean": 2.44, "tensor": [[2.51, 0, 0], [0, 2.4, 0.87], [0, 0.87, 2.4]]}, {"site": "Ti", "mean": 4.73}, {"site": "O1", "mean": -2.39}, {"site": "O2", "mean": -2.43, "tensor": [[-3.09, 0, 0], [0, -2.1, 0], [0, 0, -2.1]]}], "infrared_active_frequencies_cm-1": [123, 172, 210, 297, 305, 419], "permittivity_that_each_adds": [5.19, 2.26, 6.32, 0.08, 2.97, 0.33], "other_optical_frequencies_cm-1": [73, 119, 136, 256, 294, 297, 328, 352, 479, 549], "highest_polar_longitudinal_frequency_cm-1": 540}, "structure": {"cell": {"a": 10.024}, "sites": [["Sr", "24d", 0, 0.25, 0.25], ["Ti", "4a", 0, 0, 0], ["O", "8c", 0.25, 0.25, 0.25], ["O", "24e", 0.203, 0, 0]], "relaxed_in": "r²SCAN", "starting_structure": "a guess, made by putting other elements into a structure that a learned potential had relaxed, and scaling its cell"}, "ground_state": {"method": "r²SCAN", "program": "dft", "energy_above_hull_meV_per_atom": 74, "magnetic_order": "none"}, "notes_on_the_results": {"notes": ["Of the 17.2 that the ions add to the mean permittivity, 6.32 comes from the vibration at 210 cm⁻¹ (kinetic energy 48% Sr and 46% O), 5.19 from that at 123 cm⁻¹ (73% Sr and 23% Ti) and 2.97 from that at 305 cm⁻¹ (54% O, 27% Ti and 19% Sr). The polar vibrations' mean frequency, weighted by what each adds and taken over inverse squares, is 169 cm⁻¹.", "The lowest optical vibration's kinetic energy is 99% Sr, and the highest one's 100% O.", "The structure's symmetry forbids piezoelectricity."]}, "run_times": {"this_property": ["r²SCAN DFPT Γ-point phonons, permittivity and Born charges with their ground state (15 atoms, 4×4×4 k-mesh, further k-points of its own for the field's response): 46 s on 16 vCPUs (AMD EPYC)."]}}